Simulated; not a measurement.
{"formula": "SrCaCuSb2", "space_group": "Cmc2_1", "property": "relaxed structure and formation energy", "method": {"name": "r²SCAN+rVV10", "program": "dft"}, "notes": ["A learned potential took the relaxation's first steps, and DFT finished it. No distortion of lower symmetry was looked for, except any that an order of spins or orbitals brings, so the crystal may be unstable against one.", "The values with spin–orbit coupling rest on a further run, with no atom moved. All the others leave it out.", "The hull is built from a list of measured and predicted phases of these elements, in the same method. Most of those were relaxed by a learned potential and then loosely by DFT, which in a few left the potential's cell as it was.", "In our tests the cohesive energies of 22 transition metals missed by 0.4 eV per atom on average, and a compound carries its elements' errors in proportion.", "The states at the Fermi level are averaged over about 0.1 eV.", "A label such as Sb1 counts that element's sites, in the structure's order.", "The formation energy is relative to fcc Sr (ferromagnetic in r²SCAN+rVV10, unlike the real metal; the moments lower that metal by about 8 meV per Sr atom), fcc Ca, fcc Cu and rhombohedral Sb.", "Our list of phases has no other structure of this formula, so none was compared."], "values": {"formation_energy_eV_per_atom": -0.852, "energy_above_hull_meV_per_atom": 87, "cohesive_energy_eV_per_atom": 3.63, "band_gap_eV": 0.0, "states_at_fermi_level_per_eV_per_atom": 0.53, "unenhanced_sommerfeld_coefficient_mJ_per_K2_per_mol_of_atoms": 1.26, "density_g_per_cm3": 5.13, "volume_Å3_per_atom": 28.15, "magnetic_order": "none", "formation_energy_with_spin_orbit_eV_per_atom": -0.856, "band_gap_with_spin_orbit_eV": 0.0, "states_at_fermi_level_with_spin_orbit_per_eV_per_atom": 0.5, "dimensions_of_bonding": 3, "is_polar": true, "nearest_neighbours_Å": {"Cu–Sb": 2.65, "Ca–Cu": 3.06, "Sr–Sb": 3.29}, "neighbours": {"Sr": "6 Sb (5 at 3.29 to 3.47 and 1 at 3.88 Å), 1 Cu at 3.65 Å and 1 Ca at 3.84 Å", "Ca": "4 Cu (2 at 3.06 and 2 at 3.59 Å), 6 Sb at 3.09 to 3.36 Å, 2 Ca at 3.60 Å and 1 Sr at 3.84 Å", "Cu": "4 Sb (2 at 2.65, 1 at 2.71 and 1 at 2.73 Å), 4 Ca (2 at 3.06 and 2 at 3.59 Å) and 1 Sr at 3.65 Å", "Sb1": "2 Cu at 2.65 Å (119° apart), 2 Ca at 3.10 and 3.36 Å and 4 Sr (2 at 3.29, 1 at 3.47 and 1 at 3.88 Å)", "Sb2": "2 Cu at 2.71 and 2.73 Å (117° apart), 4 Ca (2 at 3.09 and 2 at 3.15 Å) and 2 Sr at 3.37 Å"}, "lowest_mixture_of_other_formulas": [{"formula": "SrCaCu2Sb2", "space_group": "P-3m1", "share_of_atoms": 0.514, "formation_energy_eV_per_atom": -0.809, "structure_is_from": "OQMD"}, {"formula": "Sr2Ca3Sb4", "space_group": "P2_1/c", "share_of_atoms": 0.257, "formation_energy_eV_per_atom": -1.234, "structure_is_by_analogy": true}, {"formula": "Sr2Sb3", "space_group": "P2_1/c", "share_of_atoms": 0.143, "formation_energy_eV_per_atom": -0.97, "structure_is_from": "the Materials Project"}, {"formula": "CaCuSb", "space_group": "P6_3/mmc", "share_of_atoms": 0.086, "formation_energy_eV_per_atom": -0.785, "structure_is_from": "the Materials Project"}], "energy_above_that_mixture_meV_per_atom": 87}, "structure": {"cell": {"a": 4.583, "b": 17.228, "c": 7.131}, "sites": [["Sr", "4a", 0, 0.2074, 0], ["Ca", "4a", 0, 0.0135, 0.2642], ["Cu", "4a", 0, 0.4142, 0.1109], ["Sb", "4a", 0, 0.1559, 0.5301], ["Sb", "4a", 0, 0.436, 0.4869]], "relaxed_in": "r²SCAN+rVV10", "before_relaxation": {"source": "a calculated one from the Open Quantum Materials Database", "space_group": "Cmc2_1", "cell": {"a": 4.639, "b": 17.338, "c": 7.204}, "sites": [["Sr", "4a", 0, 0.2062, 0], ["Ca", "4a", 0, 0.0121, 0.273], ["Cu", "4a", 0, 0.411, 0.1219], ["Sb", "4a", 0, 0.157, 0.534], ["Sb", "4a", 0, 0.4371, 0.4991]]}}, "notes_on_the_results": {"notes": ["No lower state came from starting with parallel or opposed spins."], "on_the_method": {"known_error": "On compounds with a large volume per atom in our tests, it missed measured formation enthalpies by 0.06 eV per atom and volumes by 1.7% on average. Its competing phases and elements may have used any of our builds. Put on one zero, their energies agreed within 0.13 meV per atom in nine of ten, but about one magnetic run in fifty ended in another state."}}, "run_times": {"relaxation_and_ground_state": ["The learned potential PET-MAD, first guess at the structure, which DFT may not use (10 atoms): 16 s on 4 vCPUs (AMD EPYC).", "r²SCAN+rVV10 single point, 2 runs (10 atoms): 22 s (144 k-points, light settings) and 24 s (36 k-points, spin-polarised) on 4 vCPUs (Intel Xeon).", "r²SCAN+rVV10 single point, 8 runs: from 10 s (10 atoms, 144 k-points, spin-polarised, light settings) to 38 s (20 atoms, 72 k-points, spin-polarised, light settings) on 16 vCPUs, summing to 2.5 min.", "r²SCAN+rVV10 relaxation (10 atoms, 160 k-points, 5 steps): 17 s on 16 vCPUs (AMD EPYC).", "r²SCAN+rVV10 single point with band energies (10 atoms, 162 k-points, bands at 152 k-points): 23 s on 16 vCPUs (AMD EPYC).", "r²SCAN+rVV10 single point with density of states (10 atoms, 80 k-points, 640-point k-mesh for the density of states): 21 s on 16 vCPUs (AMD EPYC).", "r²SCAN+rVV10+SOC single point with density of states (10 atoms, 80 k-points, 640-point k-mesh for the density of states): 55 s on 16 vCPUs (AMD EPYC).", "Together these used 74 vCPU-minutes."]}}